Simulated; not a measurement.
{"formula": "Ag2HfS3", "space_group": "C2/m", "property": "elastic stiffness", "method": {"name": "r²SCAN, from the stresses under small strains with the atoms relaxed, at 0 K", "program": "dft", "known_error": "In our tests of r²SCAN on semiconductors and insulators without moments, the bulk modulus was typically 6% from the measured one (167 crystals), and the shear modulus 4%, mostly too high (57)."}, "notes": ["The values leave out spin–orbit coupling.", "The remaining notes are on the crystal's structure and ground state.", "r²SCAN puts Cu's and Ag's filled d levels too high, so such a compound's gap is typically 0.6 to 1.1 eV too narrow, and can close."], "caution": "Some of these results are doubtful; see the notes after them.", "values": {"bulk_modulus_GPa": null, "shear_modulus_GPa": null, "young_modulus_GPa": null, "poisson_ratio": null, "elastically_stable": null, "elastic_constants_GPa": null, "density_g_per_cm3": 6.81}, "structure": {"cell": {"a": 6.581, "b": 11.407, "c": 6.738, "beta": 109.05}, "sites": [["Ag", "2a", 0, 0, 0], ["Ag", "2d", 0, 0.5, 0.5], ["Ag", "4g", 0, 0.3459, 0], ["Hf", "4h", 0, 0.1697, 0.5], ["S", "4i", 0.2122, 0, 0.7308], ["S", "8j", 0.2417, 0.1819, 0.2705]], "relaxed_in": "r²SCAN", "starting_structure": "a calculated one from the Alexandria database"}, "ground_state": {"method": "r²SCAN", "program": "dft", "energy_above_hull_meV_per_atom": 58, "magnetic_order": "none"}, "notes_on_the_results": {"notes": ["A strain of about 1% moves atoms by up to 0.25 Å, too far for the stresses to be taken as linear in it, so there are no reliable elastic constants. The crystal is very soft along that motion, or unstable. Atoms of the site Ag3, counting that element's sites in the structure's order, move furthest, one of them roughly along [102], under the strain ε₂ = +1%, ε₄ = −1.5% (x along a and y in the plane of a and b).", "A linear fit to the stresses all the same gives, in GPa, C₁₁ = 107, C₁₂ = 55.1, C₁₃ = 52.2, C₂₂ = 95.3, C₂₃ = 48.5, C₃₃ = 91.7, C₄₄ = −19.6, C₅₅ = 3.0, C₆₆ = 1.3, C₁₅ = 3.8, C₂₅ = 3.9, C₃₅ = −0.5, C₄₆ = 21.8 (atoms relaxed under strains of about 1%, x along a and y in the plane of a and b). By those the crystal would be mechanically unstable, but such a fit can't show that it is. These numbers may be far off, and don't count as results.", "The remaining notes are on the crystal's structure and ground state.", "Another structure of this formula, a measured one (COD 1509813) in space group Cmce, lies 51 meV per atom below the crystal."]}, "run_times": {"this_property": ["r²SCAN relaxation in a fixed cell for the elastic constants, 8 runs (12 atoms, 100 k-points): from 13 s (5 steps) to 66 s (9 steps) on 16 vCPUs (Intel Xeon), summing to 4.2 min."]}}